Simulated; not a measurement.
{"formula": "MnGe", "space_group": "P2_13", "property": "Bader charges", "method": {"name": "r²SCAN, with Bader's analysis of the density", "program": "our DFT code", "known_error": "In our tests on over 100 crystals, our DFT code's and VASP's mean charges of an element differed by 0.01 e in the median, and by about 0.3 e at most, in perchlorates, where our DFT code's match a calculation with all the electrons."}, "notes": ["A Bader charge is not an oxidation state: in a salt it's usually smaller, and in an alloy it also counts how the atoms share the space.", "Our own script averages the atoms' charges, and gives any maximum of the density on a bond between two like atoms of a non-metal or metalloid to those atoms.", "Electrons between the atoms, as in an electride, count as an atom's unless the density has a maximum there.", "The remaining notes are on the crystal's structure and ground state.", "A real form can lie above another if it is made at high pressure or temperature. DFT can also misrank two forms, as r²SCAN puts rutile above anatase, and hcp Co above bcc.", "A non-collinear magnetic order, of which none was calculated, may be lower.", "r²SCAN can give a metal moments that are too large, or that the real one lacks, and can choose the wrong order.", "r²SCAN's large moments on Mn made several metals' volumes over 5% too large in our tests."], "caution": "The crystal's structure or ground state is in some doubt; see the notes after the results.", "structure": {"cell": {"a": 4.855}, "sites": [["Mn", "4a", 0.3619, 0.3619, 0.3619], ["Ge", "4a", 0.6558, 0.6558, 0.6558]], "relaxed_in": "r²SCAN", "starting_structure": "a calculated one from the Materials Project"}, "values": {"mean_charges_e": {"Mn": 0.47, "Ge": -0.47}, "mean_basin_volumes_Å3": {"Mn": 11.8, "Ge": 16.8}}, "ground_state": {"method": "r²SCAN", "program": "our DFT code", "energy_above_hull_meV_per_atom": 88, "magnetic_order": "antiferromagnetic"}, "notes_on_the_results": {"notes": ["The remaining notes are on the crystal's structure and ground state.", "Another structure of this formula, one built by analogy with a form of NiGe, in space group P6_3/mmc, lies 57 meV per atom below the crystal.", "In its magnetic order, a distortion strains the crystal by up to 1.0% and shifts atoms by up to 0.04 Å, which is averaged out in the structure that is given."]}, "run_times": {"this_property": ["Our DFT code, r²SCAN single point with Bader charges (16 atoms, 432 k-points, spin-polarised): 2.5 min on 16 vCPUs (Intel Xeon)."]}}